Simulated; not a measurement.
{"formula": "PtGe", "space_group": "Pnma", "property": "relaxed structure and ground state", "method": {"name": "r²SCAN+D4", "program": "dft", "in_general": "The crystal is relaxed with density functional theory in a plane-wave PAW code, using r²SCAN+D4, with spin. That is r²SCAN, a meta-GGA functional, with the D4 correction for dispersion forces. DFT starts from a learned potential's guess (PET-MAD or PET-OMat) where that lies near the starting structure, and from the starting structure too where the guess goes far. A few collinear magnetic orders are tried wherever a moment survives, and the relaxation keeps the starting symmetry unless such an order lowers it. All this is at 0 K, for perfectly ordered crystals, without zero-point energy, spin–orbit coupling or a Hubbard U. D4 adds an attraction between pairs of atoms, whose strength goes by their elements, their numbers of neighbours and their estimated charges, and a term for triples. For many elements the pairs' strength can change abruptly with the number of neighbours, which put steps of up to 40 meV per atom in the energies of their measured crystals as we scaled the cells. Such steps turned up with Be, Na, Mg, K, Ca, Cr, Mn, Fe, Co, Ni, Rb, Sr, Tc, Ru, Pd, In, Sn, Cs, Ba, Eu, Re, Os, Tl and Pb, though seldom with some of them. Smaller ones, of up to about 7 meV per atom, also turned up with some of the other elements, most often Mo and W."}, "values": {"volume_Å3_per_atom": 16.26, "density_g_per_cm3": 13.67, "formation_energy_eV_per_atom": -0.476, "band_gap_eV": 0.0, "magnetic_order": "none"}, "structure": {"cell": {"a": 5.751, "b": 3.702, "c": 6.108}, "sites": [["Pt", "4c", 0.002, 0.25, 0.1929], ["Ge", "4c", 0.3139, 0.25, 0.9129]], "relaxed_in": "r²SCAN+D4", "starting_structure": "a measured one from the Crystallography Open Database", "before_relaxation": {"space_group": "Pnma", "cell": {"a": 5.719, "b": 3.697, "c": 6.084}, "sites": [["Pt", "4c", 0.0005, 0.25, 0.1908], ["Ge", "4c", 0.315, 0.25, 0.91]]}}, "measured": ["Measured at an unlisted temperature: a = 5.719 Å, b = 3.697 Å and c = 6.084 Å (Graeber et al., Acta Crystallographica B 29, 1991, 1973; COD 2107071). The relaxed volume is 1.1% larger. In the measured cell, the relaxed fractional coordinates put every atom within 0.02 Å of its measured place."], "notes_on_the_results": {"notes": ["Relaxed PtGe: space group Pnma, 8 atoms in the primitive cell, 16.26 Å³ per atom, 13.67 g/cm³", "Neighbours: Pt has 6 Ge at 2.48 to 2.67 Å and 4 Pt (2 at 2.96 and 2 at 3.00 Å). Ge has 6 Pt at 2.48 to 2.67 Å. The shortest Ge–Ge distance is 3.02 Å.", "Formation energy: −0.476 eV per atom, from fcc Pt (space group Fm-3m) and Ge (space group Fd-3m).", "Magnetism: no moments. No lower state came from starting with parallel spins.", "Band gap (r²SCAN+D4): none, so it is a metal. Its electrons could fill whole bands, but these overlap the next by at least 1.63 eV. The density of states at the Fermi level, averaged over about 0.1 eV, is 0.23 per eV per atom."]}, "run_times": {"this_calculation": ["r²SCAN+D4 single point, 5 runs (8 atoms): from 5 s (240 k-points, light settings) to 29 s (672 k-points) on 4 vCPUs, summing to 83 s.", "r²SCAN+D4 relaxation (8 atoms, 300 k-points, 5 steps): 11 s on 16 vCPUs (Intel Xeon).", "r²SCAN+D4 single point with band energies (8 atoms, 350 k-points, bands at 305 k-points): 14 s on 16 vCPUs (AMD EPYC).", "Together these used 12 vCPU-minutes."]}}